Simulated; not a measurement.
{"formula": "WRh5", "space_group": "Cmmm", "property": "Bader charges", "method": {"name": "r²SCAN, with Bader's analysis of the density", "program": "our DFT code", "known_error": "In our tests on over 100 crystals, our DFT code's and VASP's mean charges of an element differed by 0.01 e in the median, and by about 0.3 e at most, in perchlorates, where our DFT code's match a calculation with all the electrons."}, "notes": ["Sites are numbered by element in the order of the structure's list, and are given only where an element's atoms differ by 0.05 e or more.", "A Bader charge is not an oxidation state: in a salt it's usually smaller, and in an alloy it also counts how the atoms share the space.", "Our own script averages the atoms' charges, and gives any maximum of the density on a bond between two like atoms of a non-metal or metalloid to those atoms.", "Electrons between the atoms, as in an electride, count as an atom's unless the density has a maximum there.", "The values leave out spin–orbit coupling."], "values": {"mean_charges_e": {"W": 1.19, "Rh": -0.24}, "charges_of_unlike_sites_e": {"Rh1": -0.28, "Rh2": -0.23, "Rh3": -0.23}, "mean_basin_volumes_Å3": {"W": 12.7, "Rh": 14.3}}, "structure": {"cell": {"a": 3.832, "b": 11.38, "c": 3.854}, "sites": [["W", "2a", 0, 0, 0], ["Rh", "2c", 0.5, 0, 0.5], ["Rh", "4i", 0, 0.3402, 0], ["Rh", "4j", 0, 0.1651, 0.5]], "relaxed_in": "r²SCAN", "starting_structure": "a calculated one from the Alexandria database"}, "ground_state": {"method": "r²SCAN", "program": "our DFT code", "energy_above_hull_meV_per_atom": 0, "magnetic_order": "none"}, "run_times": {"this_property": ["Our DFT code, r²SCAN single point with Bader charges (6 atoms, 972 k-points): 23 s on 4 vCPUs (AMD EPYC)."]}}